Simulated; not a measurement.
{"formula": "Tl3Mg2USe6", "space_group": "C2/m", "property": "band gap", "method": {"name": "HSE06, without phonons or spin–orbit coupling", "program": "dft", "known_error": "We have no test on such magnets, and in our tests on four magnetic dioxides of actinides HSE06 missed the measured gap by 0.3 eV on average."}, "notes": ["Whether the gap is direct is judged in the zone of the magnetic cell, which is twice as large as the crystal's primitive cell and folds its bands.", "Spin–orbit coupling, which is left out, splits a partly filled f shell, and may change this gap markedly.", "The remaining notes are on the crystal's structure and ground state.", "A partly filled 5f shell has several states in r²SCAN, and a calculation can end in one that is up to 0.1 eV per atom above the lowest, with another gap and another ranking of the magnetic orders.", "The ground state's moments on uranium are the spins alone, without the orbital moments that spin–orbit coupling brings. The real moments on uranium, and their order, may be quite different, or they may vanish.", "r²SCAN puts the filled 5f levels of uranium too high and the empty ones too low, so the real gap may be much wider than r²SCAN's.", "r²SCAN+rVV10 can choose the wrong magnetic order, or give one to a crystal that really has none."], "structure": {"cell": {"a": 6.9, "b": 11.954, "c": 8.041, "beta": 106.56}, "sites": [["Tl", "2a", 0, 0, 0], ["Tl", "4g", 0, 0.333, 0], ["Mg", "4h", 0, 0.1667, 0.5], ["U", "2d", 0, 0.5, 0.5], ["Se", "4i", 0.235, 0, 0.7008], ["Se", "8j", 0.2323, 0.3342, 0.6988]], "relaxed_in": "r²SCAN+rVV10", "starting_structure": "a calculated one from the Alexandria database"}, "values": {"band_gap_eV": 1.58, "gap_type": "indirect", "least_direct_gap_eV": 1.87, "band_gap_with_spin_orbit_eV": null}, "ground_state": {"method": "r²SCAN+rVV10", "program": "dft", "energy_above_hull_meV_per_atom": 0, "band_gap_eV": 1.16, "band_gap_with_spin_orbit_eV": 1.09, "magnetic_order": "antiferromagnetic"}, "notes_on_the_results": {"notes": ["HSE06 with spin–orbit coupling isn't set up here for magnets. The change that the coupling makes in r²SCAN+rVV10 would leave a gap of 1.51 eV, but what it does to this partly filled shell there needn't hold in HSE06."]}, "run_times": {"this_property": ["HSE06 single point with band energies, 2 runs (24 atoms, 12 k-points, bands at 7 k-points, spin-polarised): 9.3 min each on 32 vCPUs.", "PBEsol+U single point, 2 runs (24 atoms, 9 k-points, spin-polarised): 34 to 46 s each on 4 vCPUs (Intel Xeon).", "PBEsol+U search for the lowest filling of the orbitals (24 atoms, 9 k-points, spin-polarised, light settings): 1.8 min on 4 vCPUs (Intel Xeon).", "Together these used 10 vCPU-hours."]}}